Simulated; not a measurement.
{"formula": "YZrBi", "space_group": "I4/mmm", "property": "magnetic ground state among collinear orders", "method": {"name": "r²SCAN+rVV10", "program": "dft", "known_error": "On metals with no moment on V to Ni or in an f shell in our tests, it told rightly whether a magnet has a net moment or is an antiferromagnet in 4 of 7, gave moments to 7 of 18 that have no magnetic order, and made weak magnets' moments several times too large. Its competing phases and elements may have used any of our builds. Put on one zero, their energies agreed within 0.13 meV per atom in nine of ten, but about one magnetic run in fifty ended in another state."}, "notes": ["The moments are spins alone, and a site's is that within a sphere whose radius is about 0.4 of its atom's shortest bond.", "The values with spin–orbit coupling rest on a further run, with no atom moved and the spins started along c. All the others leave it out."], "caution": "Some of these results are doubtful; see the notes after them.", "structure": {"cell": {"a": 4.318, "c": 16.908}, "sites": [["Y", "4e", 0, 0, 0.176], ["Zr", "4c", 0, 0.5, 0], ["Bi", "4e", 0, 0, 0.3657]], "relaxed_in": "r²SCAN+rVV10", "starting_structure": "a calculated one, made by putting other elements into a structure from the Materials Project or the Crystallography Open Database and relaxing it with the learned potential PET-OMat"}, "values": {"magnetic_order": "antiferromagnetic", "kind_of_order_is_decided_in_this_method": true, "net_moment_μB_per_formula_unit": 0.0, "site_moments_μB": {"Zr": [0.34, -0.34, 0.0]}, "with_spin_orbit": {"sizes_of_spin_moments_μB": {"Zr": {"from": 0.0, "to": 0.34}}}, "without_it_on_the_same_k_points": {"sizes_of_spin_moments_μB": {"Zr": {"from": 0.0, "to": 0.35}}}, "list_of_orders": [{"order": "the ground state's order (spins opposed in half of the Zr–Zr pairs at 4.32 Å)", "energy_meV_per_magnetic_atom": -5.7}, {"order": "parallel spins (0.1 μB on Zr)", "energy_meV_per_magnetic_atom": 0}, {"order": "no moments", "energy_meV_per_magnetic_atom": 2.5}]}, "ground_state": {"method": "r²SCAN+rVV10", "program": "dft", "energy_above_hull_meV_per_atom": 53}, "notes_on_the_results": {"notes": ["By their coarse meshes of k-points, the list's energies can be several meV off.", "Spins are opposed in half of the Zr–Zr pairs at 4.32 Å and in all at 6.11 Å. The spins form alternating (101) layers, 4.2 Å apart. DFT often gives a metal weak moments that the real one lacks, so this one's may not be real.", "This is the lowest state found from eight collinear starts. The list's distances and energies, per magnetic atom, are from rougher runs with fewer k-points, on the structure relaxed from parallel spins. With the two compared states relaxed and with the full k-points, this state lies 6.9 meV per magnetic atom below parallel spins. The atoms that count as magnetic here are half of the Zr.", "In its magnetic order, a distortion strains the crystal by up to 0.2%, which is averaged out in the structure that is given."]}}